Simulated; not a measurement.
{"formula": "C6H12F6N2OSi", "space_group": "P2_1", "property": "refractive index and optical absorption", "method": {"name": "r²SCAN+rVV10 by independent particles, moved to HSE06's gap, without excitons, local fields, phonons or spin–orbit coupling", "program": "dft", "known_error": "In our tests on three crystals of molecules or rare-gas atoms the refractive index was 6 to 9% too high, partly because their relaxed cells are denser than the measured ones."}, "notes": ["Local fields, which are strong in a molecule or a molecular ion, would lower the index most along its bonds, and can halve the birefringence, though they hardly changed a carbonate's.", "The onsets rest on HSE06's gap, which is too narrow in such crystals, and leave out excitons, which lower a real edge and so take back much of that error, or reverse it. In our two tests, that gap lay 0.3 and 0.4 eV above the measured edge of absorption.", "The remaining notes are on the crystal's structure and ground state.", "In a crystal of molecules, the gap in r²SCAN+rVV10 was typically 35 to 45% narrower than by G₀W₀ in our tests."], "values": {"refractive_index_at_long_wavelengths": 1.58, "electronic_permittivity": 2.48, "refractive_index_at_589_nm": 1.6, "refractive_index_at_589_nm_by_polarisation": {"at 4° from c": 1.51, "along b": 1.61, "nearly perpendicular to the bc plane": 1.67}, "birefringence_at_long_wavelengths": 0.153, "birefringence_at_589_nm": 0.168, "abbe_number": 36, "onset_of_direct_absorption_at_1_per_μm_eV": 5.87, "onset_above_band_gap_eV": 0.02, "onset_of_direct_absorption_at_10_per_μm_eV": 5.88, "direct_absorption_at_589_nm_per_μm": 0, "efficiency_of_an_ideal_solar_cell_0.5_μm_thick_by_direct_absorption_percent": 0.0}, "structure": {"cell": {"a": 8.856, "b": 5.75, "c": 10.318, "beta": 112.02}, "sites": [["N", "2a", 0.201, 0, 0.0959], ["N", "2a", 0.2528, 0.7848, 0.6201], ["H", "2a", 0.149, 0.9306, -0.0032], ["H", "2a", 0.1725, 0.7066, 0.5303], ["H", "2a", 0.1492, 0.916, 0.1576], ["H", "2a", 0.1679, 0.1736, 0.0914], ["H", "2a", 0.1571, 0.4008, 0.7103], ["H", "2a", 0.1819, 0.8668, 0.6655], ["H", "2a", 0.3224, 0.9081, 0.5904], ["H", "2a", 0.334, 0.1058, 0.8691], ["H", "2a", 0.3638, 0.6502, 0.0407], ["H", "2a", 0.3619, 0.1719, 0.4646], ["H", "2a", 0.4201, 0.2944, 0.2636], ["H", "2a", 0.4625, 0.6441, 0.421], ["Si", "2a", 0.0813, 0.5096, 0.2569], ["C", "2a", 0.288, 0.4199, 0.7494], ["C", "2a", 0.3584, 0.6116, 0.7137], ["C", "2a", 0.3772, 0.9734, 0.1485], ["C", "2a", 0.3883, 0.2548, 0.8391], ["C", "2a", 0.4432, 0.7794, 0.1096], ["C", "2a", 0.4743, 0.1433, 0.2356], ["O", "2a", 0.4357, 0.0634, 0.5302], ["F", "2a", 0.0195, 0.2478, 0.8263], ["F", "2a", 0.0232, 0.5598, 0.3942], ["F", "2a", 0.0923, 0.8494, 0.8203], ["F", "2a", 0.1353, 0.4586, 0.1171], ["F", "2a", 0.1815, 0.2683, 0.3345], ["F", "2a", 0.249, 0.6748, 0.3335]], "relaxed_in": "r²SCAN+rVV10", "starting_structure": "a measured one from the Crystallography Open Database"}, "ground_state": {"method": "r²SCAN+rVV10", "program": "dft", "energy_above_hull_meV_per_atom": 108, "magnetic_order": "none"}, "notes_on_the_results": {"notes": ["Every transition is moved up by 0.86 eV, which makes the least direct gap 5.87 eV, as in HSE06. The band gap in HSE06 is 5.85 eV, and without phonons nothing is absorbed between the two.", "The transition across r²SCAN+rVV10's least direct gap, at Γ, is weak: its Kane energy 2|p|²/m is 0.61 eV, as a mean over polarisations. The first transition at that point whose mean Kane energy is 1 eV or more lies 0.22 eV higher. But absorption is strong just above that gap, so the transition across the least direct gap doesn't describe the edge.", "Up to 13 eV, the mean ε₂, smoothed by 0.1 eV, has a peak of 7.0 at 6.2 eV.", "The remaining notes are on the crystal's structure and ground state.", "Its volume ends 6% smaller than in the measured structure from which it began. The calculation leaves out thermal and zero-point expansion."]}, "run_times": {"this_property": ["HSE06 single point with band energies (56 atoms, 12 k-points, bands at 8 k-points): 61 s on 16 vCPUs (Intel Xeon).", "r²SCAN+rVV10 single point with independent-particle optics (56 atoms, 36 k-points, 18-point k-mesh for the optics, 224 bands, k·p interpolation between the k-points): 29 s on 16 vCPUs (AMD EPYC).", "r²SCAN+rVV10 single point with independent-particle optics (56 atoms, 36 k-points, 1 k-point for the optics, 87 empty bands): 39 s on 16 vCPUs (Intel Xeon).", "Together these used 34 vCPU-minutes."]}}